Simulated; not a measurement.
{"formula": "MgCrSnCl6", "space_group": "Cc", "property": "Bader charges", "method": {"name": "r²SCAN+U+rVV10 (U = 1 eV on Cr), with Bader's analysis of the density", "program": "our DFT code", "known_error": "In our tests on over 100 crystals, our DFT code's and VASP's mean charges of an element differed by 0.01 e in the median, and by about 0.3 e at most, in perchlorates, where our DFT code's match a calculation with all the electrons."}, "notes": ["A Bader charge is not an oxidation state: in a salt it's usually smaller, and in an alloy it also counts how the atoms share the space.", "Our own script averages the atoms' charges, and gives any maximum of the density on a bond between two like atoms of a non-metal or metalloid to those atoms.", "The values leave out spin–orbit coupling.", "The remaining notes are on the crystal's structure and ground state.", "In our tests on five chlorides and bromides, the gap in r²SCAN with a U was up to 1.5 eV too narrow.", "r²SCAN+U+rVV10 can choose the wrong magnetic order, or give one to a crystal that really has none.", "With a U, an order of the d orbitals can distort a crystal far more than it really does."], "caution": "The crystal's structure or ground state is in some doubt; see the notes after the results.", "structure": {"cell": {"a": 6.333, "b": 11.384, "c": 12.266, "beta": 91.75}, "sites": [["Mg", "4a", 0, 0.1646, 0], ["Cr", "4a", 0.0001, 0.1646, 0.5], ["Sn", "4a", 0.4828, 0.0028, 0.7512], ["Cl", "4a", 0.1371, 0.0121, 0.8711], ["Cl", "4a", 0.1691, 0.3081, 0.3891], ["Cl", "4a", 0.1763, 0.3191, 0.8913], ["Cl", "4a", 0.31, 0.1707, 0.1268], ["Cl", "4a", 0.3135, 0.1823, 0.6177], ["Cl", "4a", 0.3593, 0.4953, 0.1024]], "relaxed_in": "r²SCAN+U+rVV10 (U = 1 eV on Cr)", "starting_structure": "a calculated one from the Alexandria database"}, "values": {"mean_charges_e": {"Mg": 1.74, "Cr": 1.4, "Sn": 1.38, "Cl": -0.75}, "mean_basin_volumes_Å3": {"Mg": 5.5, "Cr": 11.5, "Sn": 22.9, "Cl": 30.1}}, "ground_state": {"method": "r²SCAN+U+rVV10", "program": "our DFT code", "energy_above_hull_meV_per_atom": 34, "magnetic_order": "ferromagnetic", "kind_of_order_is_decided_in_this_method": false}, "notes_on_the_results": {"notes": ["The remaining notes are on the crystal's structure and ground state.", "The crystal's relaxation began in space group P-31c with 18 atoms in the primitive cell, and didn't keep that symmetry.", "The magnetic order is undecided, since the lowest states are too close to rank with confidence.", "The gap depends on the order: in r²SCAN+U+rVV10 and on the same k-points, another state, with opposed spins and no net moment, has a gap that is 0.09 eV wider."]}, "run_times": {"this_property": ["Our DFT code, r²SCAN+U+rVV10 single point with Bader charges (18 atoms, 108 k-points, spin-polarised): 3.0 min on 16 vCPUs (Intel Xeon)."]}}